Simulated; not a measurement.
{"formula": "FePt12Sn3", "space_group": "P4/mmm", "property": "magnetic ground state among collinear orders", "method": {"name": "r²SCAN", "program": "dft", "known_error": "On metals of V to Ni other than oxides and halides in our tests, it told rightly whether a magnet has a net moment or is an antiferromagnet in 82 of 96, made strong magnets' net moments 14% too large on average, and gave moments to 13 of 22 that have no magnetic order. Its competing phases and elements may have used any of our builds. Put on one zero, their energies agreed within 0.13 meV per atom in nine of ten, but about one magnetic run in fifty ended in another state."}, "notes": ["The moments are spins alone, and a site's is that within a sphere whose radius is about 0.4 of its atom's shortest bond.", "A label such as Pt4 counts that element's sites, in the structure's order.", "The values with spin–orbit coupling rest on a further run, with no atom moved and the spins started along c. All the others leave it out.", "r²SCAN puts the magnetic metals Cr, Fe and Co too low in energy beside many of their compounds, so one that has been made can seem unstable, most of all where that element is among its competing phases.", "Plain r²SCAN's moments in the antiferromagnetic metals that we tested were about right where the measured ones are large, but 1 to 2 μB too high where those are about 2 μB or less. Plain r²SCAN also gives moments, small or large, to many metals that have no magnetic order."], "caution": "Some of these results are doubtful; see the notes after them.", "values": {"magnetic_order": "antiferromagnetic", "kind_of_order_is_decided_in_this_method": false, "net_moment_μB_per_formula_unit": 0.0, "site_moments_μB": {"Fe": [3.69, -3.69], "Pt4": [0.09, -0.09, 0.0]}, "with_spin_orbit": {"sizes_of_spin_moments_μB": {"Fe": 3.66}}, "without_it_on_the_same_k_points": {"sizes_of_spin_moments_μB": {"Fe": 3.69}}, "list_of_orders": [{"order": "the ground state's order (spins opposed in half of the Fe–Fe pairs at 3.99 Å and all at 15.98 Å)", "energy_meV_per_magnetic_atom": -2.4}, {"order": "spins opposed in half of the Fe–Fe pairs at 3.99 Å and none at 15.98 Å", "energy_meV_per_magnetic_atom": -2.3}, {"order": "parallel spins", "energy_meV_per_magnetic_atom": 0}, {"order": "spins opposed in none of the Fe–Fe pairs at 3.99 Å and all at 15.98 Å", "energy_meV_per_magnetic_atom": 1.3}, {"order": "spins opposed in all of the Fe–Fe pairs at 3.99 Å and none at 15.98 Å", "energy_meV_per_magnetic_atom": 32}]}, "structure": {"cell": {"a": 3.989, "c": 15.99}, "sites": [["Fe", "1a", 0, 0, 0], ["Pt", "1c", 0.5, 0.5, 0], ["Pt", "1d", 0.5, 0.5, 0.5], ["Pt", "2h", 0.5, 0.5, 0.2463], ["Pt", "4i", 0, 0.5, 0.1172], ["Pt", "4i", 0, 0.5, 0.3728], ["Sn", "1b", 0, 0, 0.5], ["Sn", "2g", 0, 0, 0.2437]], "relaxed_in": "r²SCAN", "starting_structure": "a calculated one from the Alexandria database"}, "ground_state": {"method": "r²SCAN", "program": "dft", "energy_above_hull_meV_per_atom": 6}, "notes_on_the_results": {"notes": ["By their coarse meshes of k-points, the list's energies can be several meV off.", "The magnetic order is undecided, since the lowest states are too close to rank with confidence. One of them has a net moment of 5.5 μB per formula unit, and the values are for another. Spins are opposed in half of the Fe–Fe pairs at 3.99 Å and in all at 5.64 Å. The spins form alternating (101) layers, 3.9 Å apart.", "This is the lowest state found from nine collinear starts. The list's distances and energies, per Fe, are from rougher runs with fewer k-points, on the structure relaxed from parallel spins. With the two compared states relaxed and with the full k-points, this state lies 2.9 meV per Fe below parallel spins. The list leaves out further states, from +6.2 up.", "By our own fit to the orders' energies, the couplings compete. So a non-collinear order, which this search leaves out, is likely to be lower."]}}